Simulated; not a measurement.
{"property": "how strain changes a point defect's energies", "host": "B2 NiAl", "formula": "NiAl", "defect": "Fe on a site of Al", "symbol": "Fe_Al", "method": "Plane-wave PAW DFT, in a supercell of 128 sites with 6×6×6 k-points, Methfessel–Paxton smearing of 0.2 eV and the defect's own symmetry, at 0 K and without vibrations, dispersion or spin–orbit coupling. It started on that site and was rattled and relaxed, and no other site was searched. PBEsol relaxed the atoms to 0.005 eV/Å without strain, and to 0.01 at each strain of the series. r²SCAN and RPBE each moved the atoms again, without strain. Each method has its own lattice and elastic constants, and its cutoff's middle is 390 eV in PBEsol, 570 eV in r²SCAN and 390 eV in RPBE. Each relaxed cell was searched for lower electronic states of that symmetry. A strained one starts from the unstrained structure and magnetic order, so another form may come lower under strain. Dipoles come from the stress less the perfect supercell's, averaged over the defect's own symmetry.", "known_error": "On about 4×4×4 k-points the main method (PBEsol, or RPBE in Fe, Co and Ni) missed 63 measured volumes of solutes and vacancies in elemental metals by just over 25% of their mean size on average, with every clear sign right, which narrowly fails a mark that was set beforehand. It was worst in iron and for both vacancies that were checked, whose contractions came out about twice the measured ones. No compound was checked. The series' departures from straight lines depend on the k-mesh, and are unsure.", "definitions": "Strain and stress are positive in tension. The conventional cell's a lies along x and its b in the plane of x and y, and tensors are listed as xx, yy, zz, yz, xz and xy. The elastic dipole is minus the formation energy's slope in the strain, with the atoms' chemical potentials fixed. The relaxation volume is that energy's slope in the pressure, where 1 Å³ is 6.24 meV/GPa. It's the crystal's change of volume at a fixed number of sites. An atom's listed neighbours are only its nearest, and may leave out bonds that are over about a tenth longer. Under biaxial strain the crystal is a film on the named plane with a free face, and under uniaxial stress a bar along the named direction with free sides, both by linear elasticity.", "notes": [], "host_crystal": {"space_group": "Pm-3m", "a_b_c_Å": {"PBEsol": [2.862, 2.862, 2.862], "r²SCAN": [2.864, 2.864, 2.864], "RPBE": [2.916, 2.916, 2.916]}, "volume_per_atom_Å3": {"PBEsol": 11.72, "r²SCAN": 11.74, "RPBE": 12.4}, "bulk_modulus_GPa": {"PBEsol": 173, "r²SCAN": 176, "RPBE": 149}, "elastic_constants_in_PBEsol_GPa": {"C11": 225, "C12": 147, "C44": 128}}, "structure_in_PBEsol": {"point_group_within_0.04_Å": "m-3m", "in_words": "One Fe has 8 Ni at 2.47 Å, and lies on a site of Al, which in the perfect crystal has 8 neighbours at a mean 2.48 Å. The largest moments, in μB, are 2.68 on Fe, 0.11 on Ni, 0.11 on Ni and 0.11 on Ni.", "nearest_atoms_Å": ["Fe 0.00 0.00 0.00", "Ni -1.43 -1.43 -1.43", "Ni -1.43 -1.43 1.43", "Ni 1.43 -1.43 -1.43", "Ni 1.43 -1.43 1.43", "Ni -1.43 1.43 -1.43", "Ni 1.43 1.43 -1.43", "Ni -1.43 1.43 1.43", "Ni 1.43 1.43 1.43"]}, "change_in_the_cell's_moment_μB": {"PBEsol": 3.5, "r²SCAN": 4.2, "RPBE": 3.7}, "guest's_moment_μB": {"PBEsol": 2.7, "r²SCAN": 3.0, "RPBE": 2.8}, "Bader_charges_and_volumes_in_PBEsol": "Fe +0.24 e and 11.2 Å³; the perfect host's Al +1.74 e and 6.2 Å³; the perfect host's Ni -1.74 e and 17.2 Å³", "elastic_dipole_eV": {"PBEsol": [-1.4, -1.4, -1.4, 0.0, 0.0, 0.0], "r²SCAN": [-0.6, -0.6, -0.6, 0.0, 0.0, 0.0], "RPBE": [-0.7, -0.7, -0.7, 0.0, 0.0, 0.0]}, "relaxation_volume_Å3": {"PBEsol": -1.3, "r²SCAN": -0.5, "RPBE": -0.7}, "slopes_of_the_formation_energy": {"meV_per_%_of_biaxial_strain": {"(0 0 1)": {"PBEsol": 10, "r²SCAN": 4, "RPBE": 5}}, "meV_per_%_of_strain_under_uniaxial_stress": {"[1 0 0]": {"PBEsol": 3, "r²SCAN": 1, "RPBE": 1}}}, "agreement_of_the_methods": "Each of the defect's volumes and slopes has 3 methods. Of the 2 that aren't close to zero, they agree on every sign, and their range is a median 60% of the largest size.", "series_in_PBEsol": {"hydrostatic_pressure": {"volume_change_%": [-1.5, 0.0, 1.5], "pressure_GPa": [2.68, 0.0, -2.5], "defect": {"change_in_formation_energy_meV": [-22, 0, 21], "mean_distance_from_Fe_to_its_8_nearest_Ni_Å": [2.455, 2.467, 2.48]}}, "biaxial_strain_on_(0 0 1)": {"strain_%": [-2.0, -1.0, 0.0, 1.0, 2.0], "stress_GPa": [-3.42, -1.75, 0.0, 1.86, 3.87], "volume_change_per_unit_strain": 0.69, "defect": {"change_in_formation_energy_meV": [-46, -16, 0, 4, 0], "mean_distance_from_Fe_to_its_8_nearest_Ni_Å": [2.461, 2.464, 2.467, 2.474, 2.482]}}, "uniaxial_stress_along_[1 0 0]": {"strain_%": [-1.0, 0.0, 1.0], "stress_GPa": [-1.16, 0.0, 1.02], "volume_change_per_unit_strain": 0.21, "defect": {"change_in_formation_energy_meV": [-5, 0, 1], "mean_distance_from_Fe_to_its_8_nearest_Ni_Å": [2.466, 2.467, 2.47]}}}, "run_times": ["PBEsol relaxation, in the DFT code (128 atoms): 49 s on 32 vCPUs (AMD EPYC).", "PBEsol relaxation and search for lower states of the perfect supercell, in the DFT code (128 atoms): 56 s on 32 vCPUs (AMD EPYC).", "PBEsol relaxation and search for lower states, in the DFT code (128 atoms): 402 s on 32 vCPUs (Intel Xeon).", "PBEsol relaxations and searches for lower states under strain of the perfect supercell, in the DFT code, 3 runs (128 atoms): 116 to 393 s each on 32 vCPUs (AMD EPYC).", "PBEsol relaxations and searches for lower states under strain, in the DFT code, 3 runs (128 atoms): 342 to 1,592 s each on 32 vCPUs (AMD EPYC, AMD EPYC 9755, Intel Xeon).", "r²SCAN relaxation and search for lower states of the perfect supercell, in the DFT code (128 atoms): 123 s on 32 vCPUs (AMD EPYC).", "r²SCAN relaxation and search for lower states, in the DFT code (128 atoms): 516 s on 32 vCPUs (Intel Xeon).", "RPBE relaxation and search for lower states of the perfect supercell, in the DFT code (128 atoms): 76 s on 32 vCPUs (AMD EPYC).", "RPBE relaxation and search for lower states, in the DFT code (128 atoms): 200 s on 32 vCPUs (AMD EPYC 9755)."]}